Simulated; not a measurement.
{"formula": "C10H12BrNO3", "space_group": "P2_1", "property": "band gap under pressure", "method": {"name": "r²SCAN+rVV10, from cells of slightly less and more volume with the shape and atoms relaxed, at 0 K", "program": "dft", "known_error": "In our tests of r²SCAN on nine mostly stiff crystals without moments, the gap's dE/d ln V was on average 1.0 eV from the measured one and its dE/dP 7 meV per GPa, though a soft crystal's error per GPa can be many times that."}, "notes": ["Its molecules, chains or layers are only weakly bound to one another, so the modulus, and any slope per GPa, is rough.", "The remaining notes are on the crystal's structure and ground state.", "In a crystal of molecules, the gap in r²SCAN+rVV10 was typically 35 to 45% narrower than by G₀W₀ in our tests."], "values": {"gap_slope_with_pressure_meV_per_GPa": -152, "gap_slope_with_log_volume_eV": 1.75, "least_direct_gap_slope_with_log_volume_eV": 1.88, "hydrostatic_bulk_modulus_GPa": 11.5}, "structure": {"cell": {"a": 7.563, "b": 7.032, "c": 9.741, "beta": 97.09}, "sites": [["C", "2a", 0.039, 0, 0.4575], ["C", "2a", 0.0512, 0.0414, 0.5978], ["C", "2a", 0.2137, 0.7601, 0.046], ["C", "2a", 0.2193, 0.0367, 0.6723], ["C", "2a", 0.2752, 0.4053, 0.1058], ["C", "2a", 0.336, 0.9434, 0.4661], ["C", "2a", 0.3472, 0.6081, 0.0976], ["C", "2a", 0.3659, 0.9883, 0.6056], ["C", "2a", 0.4138, 0.3201, 0.2153], ["C", "2a", 0.4498, 0.4836, 0.3178], ["H", "2a", 0.0645, 0.5819, 0.354], ["H", "2a", 0.1238, 0.8456, 0.2183], ["H", "2a", 0.1442, 0.4096, 0.1436], ["H", "2a", 0.1426, 0.3073, 0.9358], ["H", "2a", 0.1511, 0.7199, 0.9427], ["H", "2a", 0.2372, 0.0746, 0.7812], ["H", "2a", 0.2822, 0.8965, 0.0376], ["H", "2a", 0.3693, 0.1911, 0.2624], ["H", "2a", 0.3539, 0.48, 0.3936], ["H", "2a", 0.444, 0.9, 0.4093], ["H", "2a", 0.454, 0.606, 0.0306], ["H", "2a", 0.4666, 0.7877, 0.8332], ["O", "2a", 0.0762, 0.7795, 0.1322], ["O", "2a", 0.2664, 0.306, 0.9799], ["O", "2a", 0.4198, 0.6549, 0.2364], ["N", "2a", 0.1741, 0.9495, 0.3921], ["Br", "2a", 0.1861, 0.5202, 0.6537]], "relaxed_in": "r²SCAN+rVV10", "starting_structure": "a measured one from the Crystallography Open Database"}, "ground_state": {"method": "r²SCAN+rVV10", "program": "dft", "energy_above_hull_meV_per_atom": 269, "band_gap_eV": 3.43, "magnetic_order": "none"}, "notes_on_the_results": {"notes": ["With 2% less and more volume (steps of 0.02 in ln V), and the shape and atoms relaxed, the pressure changes by +0.25 and −0.21 GPa, which is a bulk modulus of 11.5 GPa. Each 1% of volume changes a by 0.24%, b by 0.64% and c by 0.15%, and the angles too.", "The r²SCAN+rVV10 gap changes by −36 meV when squeezed and by +34 meV when stretched, so dE/d ln V is 1.75 eV and dE/dP is −151.8 meV per GPa.", "The least direct gap changes by −39 meV when squeezed and by +37 meV when stretched, so its dE/d ln V is 1.88 eV and its dE/dP is −163.1 meV per GPa.", "The remaining notes are on the crystal's structure and ground state.", "Its volume ends 6% smaller than in the measured structure from which it began. The calculation leaves out thermal and zero-point expansion."]}, "run_times": {"this_property": ["r²SCAN+rVV10 relaxation in a fixed cell, 9 runs (54 atoms, 72 k-points): from 30 s (1 step) to 3.3 min (10 steps) on 16 vCPUs, summing to 13 min.", "r²SCAN+rVV10 single point with band energies, 3 runs (54 atoms, 24 k-points): from 25 s (bands at 41 k-points) to 45 s (bands at 44 k-points) on 16 vCPUs (Intel Xeon), summing to 97 s.", "Together these used 3.9 vCPU-hours."]}}